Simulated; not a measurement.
{"formula": "Sn5Se4S", "space_group": "I4/mmm", "property": "Mössbauer parameters", "of": {"nucleus": "119Sn"}, "method": {"name": "r²SCAN+rVV10", "program": "dft", "known_error": "In our tests its isomer shifts missed 27 measured ones by 0.12 mm/s on average, and its splittings were typically a quarter off, and too large for tin(II)."}, "notes": ["The parameters are for atoms at rest. Velocities are for the γ ray of 23.87 keV. The splitting has the sign of eQVzz, for the excited level's tabulated quadrupole moment Q of −132 mb (Stone, IAEA, INDC(NDS)-0833, 2021). A site's number counts its element's sites in the structure's order.", "The isomer shift is against CaSnO₃ or SnO₂, from the density at the nucleus by a straight line that is fitted to the measured shifts of 27 sites. How well it ranks similar crystals hasn't been tested.", "Spin–orbit coupling is left out, which can move the gradients at and beside Sn. In our tests it moved some heavy elements' by next to nothing, and Bi's in Bi₂Se₃ by over half.", "The remaining notes are on the crystal's structure and ground state.", "The ground state's two gaps alone don't show whether spin–orbit coupling has inverted the bands."], "caution": "The crystal's structure or ground state is in some doubt; see the notes after the results.", "values": {"sites": {"Sn1": {"isomer_shift_mm_per_s": 3.79, "quadrupole_splitting_mm_per_s": 0.51, "Vzz_1e21_V_per_m2": -6.18, "asymmetry": 0, "Vzz_axis": "along c (towards a neighbouring Se)"}, "Sn2": {"isomer_shift_mm_per_s": 3.67, "quadrupole_splitting_mm_per_s": -0.12, "Vzz_1e21_V_per_m2": 1.42, "asymmetry": 0, "Vzz_axis": "along c (towards a neighbouring Se)"}, "Sn3": {"isomer_shift_mm_per_s": 3.69, "quadrupole_splitting_mm_per_s": -0.18, "Vzz_1e21_V_per_m2": 2.22, "asymmetry": 0, "Vzz_axis": "along c (along its bonds to S and Se)"}}, "mean_isomer_shift_mm_per_s": 3.7}, "structure": {"cell": {"a": 4.206, "c": 29.715}, "sites": [["Sn", "2a", 0, 0, 0], ["Sn", "4e", 0, 0, 0.2003], ["Sn", "4e", 0, 0, 0.4028], ["Se", "4e", 0, 0, 0.0994], ["Se", "4e", 0, 0, 0.3006], ["S", "2b", 0, 0, 0.5]], "relaxed_in": "r²SCAN+rVV10", "starting_structure": "a calculated one from the Alexandria database"}, "ground_state": {"method": "r²SCAN+rVV10", "program": "dft", "energy_above_hull_meV_per_atom": 58, "magnetic_order": "none"}, "notes_on_the_results": {"notes": ["By Löwdin's projections, Sn1's valence shell holds 1.90 s and 1.67 p electrons, of which the p orbital along the axis of Vzz holds 0.59 electrons, and the two across it 0.54 each on average; Sn2's valence shell holds 1.88 s and 1.77 p electrons, of which the p orbital along the axis of Vzz holds 0.58 electrons, and the two across it 0.59 each on average; Sn3's valence shell holds 1.88 s and 1.74 p electrons, of which the p orbital along the axis of Vzz holds 0.57 electrons, and the two across it 0.59 each on average. These counts move charge from anions to cations, so they compare only between sites with like neighbours, and to about 0.03 electron. In our tests an imbalance of under 0.2 electron followed the gradient poorly. In a few test crystals an s electron was worth about +3.6 mm/s of shift, and a p electron −0.4.", "The remaining notes are on the crystal's structure and ground state.", "The ground state's bands, in r²SCAN+rVV10, touch or overlap only slightly, and that functional can close a real gap."]}, "run_times": {"this_property": ["r²SCAN+rVV10 single point with electric field gradients (10 atoms, 243 k-points): 17 s on 4 vCPUs (AMD EPYC).", "r²SCAN+rVV10 single point (10 atoms, 243 k-points): 22 s on 4 vCPUs (AMD EPYC).", "Together these used 2.6 vCPU-minutes."]}}